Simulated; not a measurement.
{"formula": "Rb4AgNp3O12", "space_group": "Im-3m", "property": "Mössbauer parameters", "of": {"nucleus": "237Np"}, "method": {"name": "r²SCAN", "program": "dft", "known_error": "In our tests its isomer shifts missed 6 measured ones by 6 mm/s on average, of a range of 92."}, "notes": ["The parameters are for atoms at rest. They are calculated with harder PAW data than usual. Velocities are for the γ ray of 59.54 keV. They are calculated without the U, on the structure and in the magnetic order that r²SCAN+U gave. The coupling is eQVzz, for the ground level's tabulated quadrupole moment Q of +3886 mb (Stone, IAEA, INDC(NDS)-0833, 2021).", "The isomer shift is against NpAl₂, from the density at the nucleus by a straight line that is fitted to the measured shifts of 6 sites. So few sites, of which only one is in a metal, make the known error itself unsure. The one of Np(VI) was missed by 16 mm/s when it was left out of the fit. We haven't compared this nucleus's calculated couplings with measured ones.", "Spin–orbit coupling is left out, which can move the gradients at and beside Np. In our tests it moved some heavy elements' by next to nothing, and Bi's in Bi₂Se₃ by over half.", "The gradients are those of the magnetic state, whose order, uneven filling of the orbitals or slight distortion can give a site a gradient or an asymmetry that the structure's symmetry forbids.", "The line was fitted to shifts from −57 to +35 mm/s, so one outside that range may be further off.", "The remaining notes are on the crystal's structure and ground state.", "The ground state's moments on neptunium are the spins alone, without the orbital moments that spin–orbit coupling brings. The real moments on neptunium, and their order, may be quite different, or they may vanish.", "r²SCAN+U can choose the wrong magnetic order, or give one to a crystal that really has none."], "caution": "The crystal's structure or ground state is in some doubt; see the notes after the results.", "structure": {"cell": {"a": 8.614}, "sites": [["Rb", "8c", 0.25, 0.25, 0.25], ["Ag", "2a", 0, 0, 0], ["Np", "6b", 0, 0.5, 0.5], ["O", "12d", 0.25, 0, 0.5], ["O", "12e", 0.2787, 0, 0]], "relaxed_in": "r²SCAN+U (U = 1 eV on Np)", "starting_structure": "a calculated one from the Alexandria database"}, "values": {"sites": {"Np": {"isomer_shift_mm_per_s": -62, "quadrupole_coupling_mm_per_s": null}}}, "ground_state": {"method": "r²SCAN+U", "program": "dft", "energy_above_hull_meV_per_atom": 17, "magnetic_order": "antiferromagnetic"}, "notes_on_the_results": {"notes": ["At Np the calculation gives a quadrupole coupling eQVzz of +123.08 mm/s, from Vzz = +62.9 along ⟨100⟩ (towards a neighbouring O) and η = 0, with Vzz in 10²¹ V/m².", "No quadrupole coupling is given as a value, since the f shell may be partly filled, and this calculation can't be relied on for which of its orbitals are filled.", "No hyperfine field is given, since at Np it usually comes mostly from the 5f electrons' orbital moment, which needs spin–orbit coupling.", "The remaining notes are on the crystal's structure and ground state.", "The electrons with a U may settle in several states, and this is the lowest that a search found in this cell.", "The ground state's Fermi level lies about 0.2 eV below a gap of about 1.7 eV, with 2 holes between them for every 40 atoms. A functional without exact exchange, or a high symmetry, can spread out a carrier that the real crystal traps.", "The crystal comes out as a metal with its U, which suits insulators: a U favours moments, and an order of charges or orbitals that would open a gap can be missed."]}, "run_times": {"this_property": ["r²SCAN single point (40 atoms, 3×3×3 k-mesh, spin-polarised): 14 min on 4 vCPUs (Intel Xeon).", "r²SCAN single point (40 atoms, 128 k-points, spin-polarised): 2.2 min on 16 vCPUs (Intel Xeon).", "r²SCAN single point with electric field gradients, with its SCF unconverged (40 atoms, 256 k-points, spin-polarised, 800 eV cutoff): 16 min on 16 vCPUs (Intel Xeon).", "r²SCAN single point with electric field gradients, 2 runs (40 atoms, spin-polarised, 800 eV cutoff): 2.2 min (5×5×5 k-mesh) and 7.6 min (256 k-points) on 16 vCPUs (Intel Xeon).", "Together these used 8.5 vCPU-hours."]}}